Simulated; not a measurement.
{"formula": "Ca2Pd3PtAs4", "space_group": "P-4m2", "property": "plasma frequency and Fermi velocity", "method": {"name": "r²SCAN", "program": "The DFT code and BoltzTraP2 26.3.1", "known_error": "In our tests on 28 metals, its plasma frequencies missed the measured ones by 13% in the median and were mostly too high, most of all in the magnets Fe and FeSn, at 1.7 and 2.6 times the measured."}, "notes": ["BoltzTraP2 interpolated the bands from 660 irreducible k-points. The sums over the Fermi surface are at 300 K, without spin–orbit coupling. The plasma frequency is Drude's, unscreened. All electrons are taken to have one mean free path λ, which isn't calculated. Correlations that make electrons heavier are left out."], "values": {"plasma_frequency_eV": 4.16, "rms_fermi_velocity_1e5_m_per_s": 5.73, "resistivity_times_mean_free_path_1e-16_ohm_m2": 17.6, "lowest_plasma_frequency_eV": 3.14, "highest_plasma_frequency_eV": 4.58, "resistivity_times_mean_free_path_along_best_axis_1e-16_ohm_m2": 14.3, "resistivity_times_mean_free_path_along_worst_axis_1e-16_ohm_m2": 32.8}, "structure": {"cell": {"a": 4.366, "c": 10.039}, "sites": [["Ca", "2g", 0, 0.5, 0.2497], ["Pd", "1a", 0, 0, 0], ["Pd", "2g", 0, 0.5, 0.626], ["Pt", "1b", 0.5, 0.5, 0], ["As", "1c", 0.5, 0.5, 0.5], ["As", "1d", 0, 0, 0.5], ["As", "2g", 0, 0.5, 0.8679]], "relaxed_in": "r²SCAN", "starting_structure": "a calculated one from the Alexandria database"}, "ground_state": {"method": "r²SCAN", "program": "dft", "energy_above_hull_meV_per_atom": 93, "magnetic_order": "none"}, "notes_on_the_results": {"notes": ["The plasma frequency is 4.58 eV in the ab plane and 3.14 along c, with a root mean square of 4.16. On their own k-mesh, these sums have 0.39 states per eV and atom at the Fermi level.", "The resistivity times λ is 14.3 × 10⁻¹⁶ Ω m² in the ab plane and 32.8 along c, with a harmonic mean of 17.6."]}, "run_times": {"this_property": ["r²SCAN single point with band energies (10 atoms, 256 k-points, bands at 50 k-points): 31 s on 4 vCPUs (Intel Xeon).", "r²SCAN single point with band energies, 6 runs (10 atoms, 256 k-points): from 17 s (bands at 126 k-points) to 37 s (bands at 320 k-points) on 16 vCPUs, summing to 2.9 min.", "BoltzTraP2, band interpolation and Boltzmann transport, 4 runs (10 atoms, 5 bands): from 6 s (126 irreducible k-points) to 10 s (660 irreducible k-points) on 4 vCPUs (AMD EPYC), summing to 30 s.", "Together these used 50 vCPU-minutes."]}}